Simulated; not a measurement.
{"formula": "C10H12N8S2Zn", "space_group": "C2/c", "property": "refractive index and optical absorption", "method": {"name": "r²SCAN+rVV10 by independent particles, moved to HSE06's gap, without excitons, local fields, phonons or spin–orbit coupling", "program": "dft", "known_error": "In our tests on 54 crystals with direct gaps over 1.2 eV, it missed the refractive index measured below the gap by 3% on average, while Abbe numbers were about a quarter too high, and absorption near the edge was often only half the measured."}, "notes": ["Local fields would lower the index and the absorption most for light polarised perpendicular to its chains.", "Coordinates of k are in the reciprocal axes of the conventional cell.", "The remaining notes are on the crystal's structure and ground state.", "The gap in r²SCAN+rVV10 is typically 20 to 30% too narrow, by our tests."], "caution": "The crystal's structure or ground state is in some doubt; see the notes after the results.", "values": {"refractive_index_at_long_wavelengths": 1.71, "electronic_permittivity": 2.93, "refractive_index_at_589_nm": 1.74, "refractive_index_at_589_nm_by_polarisation": {"at 38° from a": 1.59, "along b": 1.72, "at 25° from c": 1.9}, "birefringence_at_long_wavelengths": 0.277, "birefringence_at_589_nm": 0.303, "abbe_number": 32, "onset_of_direct_absorption_at_1_per_μm_eV": 5.18, "onset_above_band_gap_eV": 0.03, "onset_of_direct_absorption_at_10_per_μm_eV": 5.98, "direct_absorption_at_589_nm_per_μm": 0, "efficiency_of_an_ideal_solar_cell_0.5_μm_thick_by_direct_absorption_percent": 0.0}, "structure": {"cell": {"a": 14.038, "b": 5.654, "c": 19.77, "beta": 102.55}, "sites": [["Zn", "4e", 0, 0.2312, 0.25], ["C", "8f", 0.0808, 0.042, 0.6398], ["C", "8f", 0.0907, 0.4219, 0.8571], ["C", "8f", 0.1731, 0.4254, 0.7786], ["C", "8f", 0.1729, 0.0717, 0.9233], ["C", "8f", 0.24, 0.3587, 0.02], ["N", "8f", 0.0512, 0.0661, 0.1818], ["N", "8f", 0.1003, 0.4594, 0.3007], ["N", "8f", 0.1546, 0.245, 0.8676], ["N", "8f", 0.2082, 0.245, 0.8183], ["H", "8f", 0.0382, 0.4557, 0.8886], ["H", "8f", 0.1066, 0.059, 0.9435], ["H", "8f", 0.1856, 0.0965, 0.3998], ["H", "8f", 0.1998, 0.5219, 0.2335], ["H", "8f", 0.1767, 0.3287, 0.0429], ["H", "8f", 0.2234, 0.5102, 0.9849], ["S", "8f", 0.1183, 0.1972, 0.5826]], "relaxed_in": "r²SCAN+rVV10", "starting_structure": "a measured one from the Crystallography Open Database"}, "ground_state": {"method": "r²SCAN+rVV10", "program": "dft", "energy_above_hull_meV_per_atom": 212, "magnetic_order": "none"}, "notes_on_the_results": {"notes": ["Every transition is moved up by 0.91 eV, which makes the least direct gap 5.15 eV, as in HSE06. That is also its band gap.", "The transition across r²SCAN+rVV10's least direct gap, at the zone-boundary point k = (0.5, 0.5, −0.5), is weak: its Kane energy 2|p|²/m is 0.05 eV, as a mean over polarisations. That is summed over the 2 transitions within about 0.03 eV of the lowest. The first transition at that point whose mean Kane energy is 1 eV or more lies 1.01 eV higher.", "Some polarisation reaches 1 per μm at 5.15 eV, and at 5.27 eV all of them do, a spread of 0.13 eV. The first polarisation lies at 9° from c and the last along b, 90° apart.", "Up to 12 eV, the mean ε₂, smoothed, has peaks of 0.62 at 5.5 eV, 7.4 at 6.7 eV, 3.0 at 7.4 eV and 2.6 at 7.8 eV.", "The onsets share the error of HSE06's gap. In our tests on crystals other than halides to which it gave 4 to 6 eV, HSE06 missed 14 measured band gaps by 0.4 eV on average, nearly always too narrow, and 28 edges of absorption by as much, either way.", "The remaining notes are on the crystal's structure and ground state.", "Its volume ends 6% smaller and its cell's a ends 8% shorter than in the measured structure from which it began. The calculation leaves out thermal and zero-point expansion."]}, "run_times": {"this_property": ["HSE06 single point with band energies (66 atoms, 12 k-points, bands at 3 k-points): 39 s on 32 vCPUs (AMD EPYC).", "r²SCAN+rVV10 single point with independent-particle optics, 2 runs (66 atoms, 24 k-points): 40 s (1 k-point for the optics, 105 empty bands) and 12 min (174 empty bands) on 16 vCPUs (AMD EPYC).", "Together these used 3.9 vCPU-hours."]}}